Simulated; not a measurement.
{"formula": "C15H18NOP", "space_group": "P2_1", "property": "refractive index and optical absorption", "method": {"name": "r²SCAN+rVV10 by independent particles, moved to HSE06's gap, without excitons, local fields, phonons or spin–orbit coupling", "program": "dft", "known_error": "In our tests on three crystals of molecules or rare-gas atoms the refractive index was 6 to 9% too high, partly because their relaxed cells are denser than the measured ones."}, "notes": ["Local fields, which are strong in a molecule or a molecular ion, would lower the index most along its bonds, and can halve the birefringence, though they hardly changed a carbonate's.", "The onsets rest on HSE06's gap, which is too narrow in such crystals, and leave out excitons, which lower a real edge and so take back much of that error, or reverse it. In our two tests, that gap lay 0.3 and 0.4 eV above the measured edge of absorption.", "Coordinates of k are in the reciprocal axes of the conventional cell.", "The remaining notes are on the crystal's structure and ground state.", "In a crystal of molecules, the gap in r²SCAN+rVV10 was typically 35 to 45% narrower than by G₀W₀ in our tests."], "values": {"refractive_index_at_long_wavelengths": 1.78, "electronic_permittivity": 3.16, "refractive_index_at_589_nm": 1.83, "refractive_index_at_589_nm_by_polarisation": {"perpendicular to the bc plane": 1.79, "along b": 1.79, "along c": 1.9}, "birefringence_at_long_wavelengths": 0.102, "birefringence_at_589_nm": 0.116, "abbe_number": 21, "onset_of_direct_absorption_at_1_per_μm_eV": 4.13, "onset_above_band_gap_eV": 0.07, "onset_of_direct_absorption_at_10_per_μm_eV": 4.28, "direct_absorption_at_589_nm_per_μm": 0, "efficiency_of_an_ideal_solar_cell_0.5_μm_thick_by_direct_absorption_percent": 0.0}, "structure": {"cell": {"a": 7.883, "b": 7.528, "c": 11.74, "beta": 106.86}, "sites": [["C", "2a", 0.0335, 0, 0.3084], ["C", "2a", 0.1073, 0.5695, 0.6383], ["C", "2a", 0.1053, 0.5196, 0.5237], ["C", "2a", 0.1527, 0.3621, 0.8793], ["C", "2a", 0.1919, 0.1257, 0.3404], ["C", "2a", 0.2109, 0.3601, 0.0059], ["C", "2a", 0.2212, 0.5944, 0.4673], ["C", "2a", 0.2319, 0.6944, 0.6982], ["C", "2a", 0.2272, 0.2384, 0.8175], ["C", "2a", 0.3416, 0.7231, 0.5272], ["C", "2a", 0.3357, 0.234, 0.0641], ["C", "2a", 0.3479, 0.77, 0.6433], ["C", "2a", 0.3531, 0.1171, 0.879], ["C", "2a", 0.408, 0.1118, 0.0027], ["C", "2a", 0.467, 0.7601, 0.3671], ["H", "2a", 0.0223, 0.0651, 0.131], ["H", "2a", 0.0106, 0.4203, 0.4764], ["H", "2a", 0.0521, 0.0021, 0.9558], ["H", "2a", 0.0766, 0.8698, 0.3482], ["H", "2a", 0.1483, 0.6767, 0.0381], ["H", "2a", 0.1524, 0.2566, 0.301], ["H", "2a", 0.1856, 0.2376, 0.7211], ["H", "2a", 0.217, 0.5523, 0.3783], ["H", "2a", 0.2381, 0.7329, 0.7885], ["H", "2a", 0.2409, 0.1421, 0.4365], ["H", "2a", 0.3, 0.0758, 0.3087], ["H", "2a", 0.3392, 0.7723, 0.299], ["H", "2a", 0.3771, 0.2324, 0.1606], ["H", "2a", 0.4087, 0.0239, 0.8292], ["H", "2a", 0.4461, 0.8667, 0.6886], ["H", "2a", 0.4371, 0.3494, 0.6533], ["H", "2a", 0.5047, 0.0152, 0.0501], ["H", "2a", 0.4872, 0.1227, 0.6307], ["P", "2a", 0.134, 0.5157, 0.0989], ["O", "2a", 0.4561, 0.8121, 0.4811], ["N", "2a", 0.0273, 0.4807, 0.82]], "relaxed_in": "r²SCAN+rVV10", "starting_structure": "a measured one from the Crystallography Open Database"}, "ground_state": {"method": "r²SCAN+rVV10", "program": "dft", "energy_above_hull_meV_per_atom": 197, "magnetic_order": "none"}, "notes_on_the_results": {"notes": ["Every transition is moved up by 0.75 eV, which makes the least direct gap 4.13 eV, as in HSE06. The band gap in HSE06 is 4.06 eV, and without phonons nothing is absorbed between the two.", "The transition across r²SCAN+rVV10's least direct gap, at a point near k = (0.25, 0, −0.25), is weak: its Kane energy 2|p|²/m is 0.19 eV, as a mean over polarisations. The first transition at that point whose mean Kane energy is 1 eV or more lies 0.87 eV higher.", "Some polarisation reaches 1 per μm at 4.13 eV, and at 4.34 eV all of them do, a spread of 0.20 eV. The first polarisation lies at 9° from c and the last at 3° from a, 67° apart.", "Up to 11 eV, the mean ε₂, smoothed by 0.1 eV, has 5 peaks, of which the lowest in energy and the most prominent are 1.5 at 4.4 eV, 3.4 at 5.0 eV, 3.9 at 6.1 eV and 1.7 at 7.4 eV."]}, "run_times": {"this_property": ["HSE06 single point with band energies (72 atoms, 12 k-points, bands at 7 k-points): 34 s on 32 vCPUs (AMD EPYC).", "r²SCAN+rVV10 single point with independent-particle optics (72 atoms, 24 k-points, 261 bands, k·p interpolation between the k-points): 45 s on 16 vCPUs (AMD EPYC).", "r²SCAN+rVV10 single point with independent-particle optics (72 atoms, 24 k-points, 1 k-point for the optics, 99 empty bands): 29 s on 16 vCPUs (AMD EPYC).", "Together these used 38 vCPU-minutes."]}}